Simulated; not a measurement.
{"formula": "Cr5B3", "space_group": "I4/mcm", "property": "surface energy and work function", "of": {"face": "(1 0 1)", "terminations": ["B, with Cr at 0.32 Å, B at 0.63 Å and Cr at 1.07 Å beneath it as cut", "Cr, with B at 0.31 Å and Cr at 0.75 Å beneath it as cut"]}, "method": {"name": "r²SCAN on a slab", "program": "dft", "known_error": "In our r²SCAN tests, work functions were 0.2 eV too low on average and up to 0.7 (37 faces of 16 crystals), and five elements' mean surface energies within 21% of measurement; compounds' are untested."}, "notes": ["The slab has no spin, so any moment that Cr would take up at the face is left out.", "The surface stress is rough: in our test on one face of a metal, it went from 0.8 to 1.9 N/m with the mesh and the thickness.", "The cut breaks 46.0 Cr–Cr (2.47 to 2.88 Å) and 42.7 Cr–B (2.15 to 2.47 Å) bonds per nm², for the two new faces together.", "The slab's two sides differ, so its energy and stress are their means, and any pair of numbers is in the order of the terminations.", "The slab is bare and stoichiometric. A learned potential (PET-OMat) chose its cut and starting positions, from which r²SCAN relaxed it, with its middle held. A reconstruction may have been missed, and no other thickness was tried.", "The remaining notes are on the crystal's structure and ground state.", "r²SCAN puts the magnetic metals Cr, Fe and Co too low in energy beside many of their compounds, so one that has been made can seem unstable, most of all where that element is among its competing phases."], "values": {"mean_surface_energy_J_per_m2": 3.8, "work_function_eV": [4.79, 4.45], "mean_tensile_surface_stress_averaged_over_directions_N_per_m": 2.7, "outer_atoms_move_out_from_slab_middle_A": [{"B": -0.3}, {"Cr": -0.2}]}, "measured": ["Measured on Cr5B3 (I4/mcm): work function 2.72 eV (extrapolated to 0 K from linear high-temperature dependence).", "Measured on Cr5B3 (I4/mcm): work function 2.74 eV (298 K).", "Measured on Cr5B3 (I4/mcm): work function 2.72 eV (thermionic emission)."], "structure": {"cell": {"a": 5.41, "c": 9.862}, "sites": [["Cr", "4c", 0, 0, 0], ["Cr", "16l", 0.1714, 0.6714, 0.1459], ["B", "4a", 0, 0, 0.25], ["B", "8h", 0.382, 0.882, 0]], "relaxed_in": "r²SCAN", "starting_structure": "a calculated one from the Materials Project", "slab": {"atoms": 48, "thickness_A": 14.2, "surface_cell": {"a": 5.41, "b": 6.24, "gamma": 115.7}}}, "ground_state": {"method": "r²SCAN", "program": "dft", "energy_above_hull_meV_per_atom": 39, "magnetic_order": "none"}, "notes_on_the_results": {"notes": ["Another cut of this face gives 3.79 J/m²."]}, "run_times": {"this_property": ["The learned potential PET-OMat, first guess at the structure, which DFT may not use (16 atoms): 8 s on 4 vCPUs (Intel Xeon).", "The learned potential PET-OMat, screening and relaxations of candidate slabs, 4 runs (at most 112 atoms): from 46 s (1 face) to 1.9 min (13 faces) on 16 vCPUs, summing to 4.7 min.", "r²SCAN relaxation in a fixed cell, 6 runs (cell with vacuum): from 2.0 min (48 atoms, 49 k-points, 5 steps) to 32 min (96 atoms, 28 k-points, 7 steps) on 16 vCPUs (AMD EPYC), summing to 78 min.", "r²SCAN single point, 12 runs: from 19 s (16 atoms, 1,377 k-points) to 13 min (96 atoms, 45 k-points, cell with vacuum) on 16 vCPUs, summing to 43 min.", "Together these used 34 vCPU-hours.", "These runs were for 6 cuts of its faces together."]}}